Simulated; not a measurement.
{"formula": "AgCuS", "space_group": "Pnma", "property": "point defect", "of": {"defect": "interstitial Cu"}, "method": {"name": "r²SCAN supercell at one k-point, searched from several starting structures in PBEsol, corrected for its size, and set against HSE06's band edges", "program": "VASP 6.6.1, with our DFT code for the band edges and the permittivity, and pydefect 0.10.1 for the correction"}, "notes": ["Charges from +3 to −1 were calculated, in a supercell of 48 atoms whose images lie 10.3 Å apart. There, at one mean-value k-point, away from Γ, VASP relaxed ten defect structures with PBEsol, and then, with r²SCAN, the best at each charge that the defect held. A relaxation stops, often at its first step in the second functional, once it is predicted to gain under 4 meV more in the first or 8 meV in the second, and that gain is counted. One that runs out of steps may have up to 50 meV left. The size correction (after Kumagai and Oba) uses a static permittivity of 12 to 22 by axis.", "Aligned by the mean electrostatic potential, HSE06's valence-band top lies 0.68 eV below r²SCAN's, and its conduction-band bottom 0.12 eV below r²SCAN's, whose gap is 0.66 eV with the supercell's settings. Unless it is said below, a deep level stays put while those edges move, so its depth changes by that edge's shift.", "Where Cu has a partly filled d or f shell, its levels are less sure, since r²SCAN misplaces such a shell.", "Only its likeliest places were calculated, so a lower one may have been missed. Only the nearest neighbours are listed, so longer bonds may be left out.", "The remaining notes are on the crystal's structure and ground state.", "A measured crystal that otherwise matches it is reported with a distortion to a lower symmetry, which the calculated one lacks.", "r²SCAN puts Cu's and Ag's filled d levels too high, so such a compound's gap is typically 0.6 to 1.1 eV too narrow, and can close."], "values": {"host_band_gap_eV": 1.22, "stable_charges": [1, 0], "transition_levels": [{"charges": "+1/0", "above_valence_band_eV": 1.13, "below_conduction_band_eV": 0.09, "kind": "shallow donor"}], "formation_energy_with_fermi_level_at_valence_band_top_eV": {"+1": 0.18, "0": 1.31, "-1": 2.75}, "formation_energy_with_fermi_level_in_mid_gap_eV": 0.79, "growth_for_these_energies": {"favours_the_defect": "most", "chemical_potentials_from_elements_at_0_K_eV": {"Cu": -0.17}, "in_equilibrium_with": ["the phases into which the crystal would decompose, in its place", "solid Cu₃S₂ (structure by analogy)", "solid CuS from our own calculations"]}, "opposite_growth": {"chemical_potentials_from_elements_at_0_K_eV": {"Cu": -0.21}, "in_equilibrium_with": ["the phases into which the crystal would decompose, in its place", "elemental Ag", "solid Ag₂S from the Materials Project", "solid CuS from our own calculations"], "adds_to_formation_energy_eV": 0.05}}, "structure": {"cell": {"a": 8.156, "b": 3.98, "c": 6.577}, "sites": [["Ag", "4c", 0.0127, 0.25, 0.1787], ["Cu", "4c", 0.24, 0.25, 0.8015], ["S", "4c", 0.2268, 0.25, 0.4519]], "relaxed_in": "r²SCAN", "starting_structure": "a measured one from the Crystallography Open Database"}, "ground_state": {"method": "r²SCAN", "program": "our DFT code", "energy_above_hull_meV_per_atom": 17, "magnetic_order": "none"}, "notes_on_the_results": {"notes": ["The level (+1/0) is shallow: no deeper state of its electron was found by a search that began in PBEsol, and a hydrogen-like model with a calculated band mass of 1.6 free-electron masses binds it by roughly 0.092 eV. No negative state was found to be stable in the gap (though the crossing (+1/−1) lies only 0.06 eV inside the conduction band).", "At a charge of +1, it has 2 S at 2.20 Å and 2 Cu at 2.61 Å.", "At a charge of −1 it or the atoms near it can rearrange, but the best such structure that was found misses being stable by 0.22 eV where it comes nearest: it has 2 S at 2.18 to 2.21 Å, 2 Cu at 2.53 to 2.65 Å and 1 Ag at 2.64 Å.", "These energies put the crystal 17 meV per atom above its competing phases of other formulas, which is within the functional's error, so it is taken as level with them, which narrows the chemical potentials' range or fixes them. From its element at 0 K, whatever else that would form, it costs 0.16 eV less.", "The remaining notes are on the crystal's structure and ground state.", "The crystal's relaxation began in space group Pmc2_1 with 12 atoms in the primitive cell, and ended within 0.03 Å of the higher symmetry of space group Pnma."], "on_the_method": {"known_error": "This sort of defect wasn't checked systematically, but donors' levels deeper than 0.1 eV were 0.4 eV from measured ones on average, and anion vacancies' 0.6 eV; formation energies were 0.5 eV off for Schottky and Frenkel pairs, nearly all in halides, and a like calculation of neutral oxygen vacancies was 0.8 eV off."}}, "run_times": {"this_property": ["Our DFT code, r²SCAN single point (12 atoms, 54 k-points): 10 s on 4 vCPUs (AMD EPYC).", "Our DFT code, HSE06 single point with band energies (12 atoms, 72 k-points, bands at 2 k-points): 2.3 min on 16 vCPUs (AMD EPYC).", "Our DFT code, r²SCAN single point with band energies (12 atoms, 108 k-points, bands at 4 k-points): 13 s on 4 vCPUs (AMD EPYC).", "Our DFT code, r²SCAN DFPT Γ-point phonons, permittivity and Born charges with their ground state (12 atoms, 200 k-points, further k-points of its own for the field's response): 2.1 min on 16 vCPUs (AMD EPYC).", "pydefect, finite-size charge corrections, 10 runs: 3 to 4 s each on 4 vCPUs (AMD EPYC), summing to 35 s.", "Its runs, timed or not, include those on the perfect crystal, and any on an element, but not those behind its hull of competing phases."]}}